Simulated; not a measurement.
{"material": "amorphous Ta₀.₆Ca₀.₄O₁.₉ on GaN", "family": "amorphous insulators on GaN and silicon carbide", "design": {"channel": "GaN", "host": "Ta", "guest": "Ca", "share": 0.4, "nitrogen": 0}, "what": "one periodic stack of amorphous Ta₀.₆Ca₀.₄O₁.₉ and GaN(0001), with two interfaces", "formula": "Ca15Ga120Ta22H18N120O79", "method": "Quenched from the melt with the learned potential PET-MAD, and partly relaxed in r²SCAN with the channel's inner planes held. The barriers use this stack's line-up, HSE06 edges for the channel, and dielectric-dependent PBE0 edges for the vibrating glass. The channel is two mirrored halves, whose backs are capped with hydrogen and face each other across a gap.", "check_against_measurements": {"summary": "Barriers for holes were compared with 18 photoemission values from three groups, mostly of simple oxides on GaN. A change of insulator within one group's values was 0.63 eV off, against 1.03 eV for predicting no change, but among the metal oxides alone it was hardly better than predicting no change. Barriers for electrons failed the same check (1.6 eV off, no better than no change), and oxynitrides, the interface's own dipole and the other properties are unchecked.", "properties": {"barrier for holes": {"bar": "missed, with an error in a change of 0.63 eV, where 0.5 was allowed and predicting no change gives 1.03", "least_change_taken_as_resolved": "0.65 eV"}}, "failed": {"barrier for electrons": "an error in a change of 1.63 eV, against a bar of 0.50 and 1.60 for predicting no change"}}, "known_limit": "Against 12 measured cases on GaN and SiC, ten of this method's conduction edges were within about 0.8 eV, as often high as low. MgO's was about 3 eV too low, and that of an oxide of Al and Ti 1.5 eV too high. So a change in the barrier for electrons between insulators was no better than predicting none.", "caveats": ["By our own rule, a cell is partly crystallised if its cations' strongest Bragg peak is over half a perfect crystal's. Glassy ones have 0.15 to 0.4 of it, and some lie between.", "The hybrid's gaps of these glasses can miss those of real films by about 2 eV either way. Silica's is 9.9 eV against a measured 8.9 (Afanas'ev and Stesmans, 2000), and MgO's barriers on GaN are 2.3 eV for holes and 0.1 for electrons, against a measured 1.2 and 2.8 (Supardan and colleagues, 2019)."], "against_photoemission": "This very pair wasn't compared. In the check's Ta₂O₅ on GaN, the insulator's conduction edge over the channel's valence edge is 0.78 eV above one group's measured value, and the barrier for holes is 0.44 eV above one group's measured value. This design may miss by another amount.", "quench_ps": 13.8, "partly_crystallised": false, "strongest_bragg_peak_of_the_cations": 0.328, "barriers_ev": {"electrons": 2.086, "holes": 1.038}, "r2scan_gap_at_one_k_point_ev": 2.323, "largest_force_left_ev_angstrom": 0.135, "structure_from_learned_potential": {"lattice_angstrom": [[9.567, 5.524, 0.0], [-9.567, 5.524, 0.0], [0.0, 0.0, 47.804]], "sites_fractional": [["Ga", 0.0076, 0.4969, 0.5891], ["Ga", 0.1646, 0.8328, 0.5885], ["Ga", 0.9947, 0.9934, 0.5849], ["Ga", 0.1661, 0.3297, 0.5779], ["Ga", 0.3342, 0.6672, 0.589], ["Ga", 0.3351, 0.1656, 0.5852], ["Ga", 0.5045, 0.4993, 0.5875], ["Ga", 0.6671, 0.8289, 0.5881], ["Ga", 0.5016, 0.9978, 0.5873], ["Ga", 0.671, 0.3306, 0.5884], ["Ga", 0.8328, 0.6625, 0.5877], ["Ga", 0.8322, 0.1621, 0.5872], ["N", 0.1685, 0.6686, 0.5746], ["N", 0.3336, 0.9975, 0.5741], ["N", 0.1658, 0.1617, 0.5722], ["N", 0.3351, 0.4978, 0.5738], ["N", 0.5017, 0.8311, 0.5742], ["N", 0.5031, 0.3316, 0.5742], ["N", 0.6671, 0.6644, 0.5731], ["N", 0.8304, 0.9962, 0.5733], ["N", 0.6675, 0.1645, 0.5733], ["N", 0.8381, 0.4963, 0.5747], ["N", 0.9989, 0.8291, 0.5732], ["N", 0.9978, 0.3273, 0.5726], ["Ga", 0.1668, 0.6671, 0.5336], ["Ga", 0.3334, 0.9985, 0.5329], ["Ga", 0.1665, 0.1642, 0.531], ["Ga", 0.3364, 0.5027, 0.5321], ["Ga", 0.5007, 0.8333, 0.5333], ["Ga", 0.5016, 0.3338, 0.5329], ["Ga", 0.6675, 0.6672, 0.5328], ["Ga", 0.832, 0.9992, 0.5326], ["Ga", 0.6664, 0.1666, 0.5329], ["Ga", 0.8339, 0.4995, 0.5336], ["Ga", 0.9998, 0.8316, 0.5326], ["Ga", 0.997, 0.3329, 0.5316], ["N", 0.0, 0.5, 0.5192], ["N", 0.1667, 0.8333, 0.5192], ["N", 0.0, 0.0, 0.5192], ["N", 0.1667, 0.3333, 0.5192], ["N", 0.3333, 0.6667, 0.5192], ["N", 0.3333, 0.1667, 0.5192], ["N", 0.5, 0.5, 0.5192], ["N", 0.6667, 0.8333, 0.5192], ["N", 0.5, 0.0, 0.5192], ["N", 0.6667, 0.3333, 0.5192], ["N", 0.8333, 0.6667, 0.5192], ["N", 0.8333, 0.1667, 0.5192], ["Ga", 0.0, 0.5, 0.4783], ["Ga", 0.1667, 0.8333, 0.4783], ["Ga", 0.0, 0.0, 0.4783], ["Ga", 0.1667, 0.3333, 0.4783], ["Ga", 0.3333, 0.6667, 0.4783], ["Ga", 0.3333, 0.1667, 0.4783], ["Ga", 0.5, 0.5, 0.4783], ["Ga", 0.6667, 0.8333, 0.4783], ["Ga", 0.5, 0.0, 0.4783], ["Ga", 0.6667, 0.3333, 0.4783], ["Ga", 0.8333, 0.6667, 0.4783], ["Ga", 0.8333, 0.1667, 0.4783], ["N", 0.1667, 0.6667, 0.4649], ["N", 0.3333, 1.0, 0.4649], ["N", 0.1667, 0.1667, 0.4649], ["N", 0.3333, 0.5, 0.4649], ["N", 0.5, 0.8333, 0.4649], ["N", 0.5, 0.3333, 0.4649], ["N", 0.6667, 0.6667, 0.4649], ["N", 0.8333, 1.0, 0.4649], ["N", 0.6667, 0.1667, 0.4649], ["N", 0.8333, 0.5, 0.4649], ["N", 0.0, 0.8333, 0.4649], ["N", 1.0, 0.3333, 0.4649], ["Ga", 0.1667, 0.6667, 0.4239], ["Ga", 0.3333, 1.0, 0.4239], ["Ga", 0.1667, 0.1667, 0.4239], ["Ga", 0.3333, 0.5, 0.4239], ["Ga", 0.5, 0.8333, 0.4239], ["Ga", 0.5, 0.3333, 0.4239], ["Ga", 0.6667, 0.6667, 0.4239], ["Ga", 0.8333, 1.0, 0.4239], ["Ga", 0.6667, 0.1667, 0.4239], ["Ga", 0.8333, 0.5, 0.4239], ["Ga", 0.0, 0.8333, 0.4239], ["Ga", 1.0, 0.3333, 0.4239], ["N", 0.0, 0.5, 0.4105], ["N", 0.1667, 0.8333, 0.4105], ["N", 0.0, 0.0, 0.4105], ["N", 0.1667, 0.3333, 0.4105], ["N", 0.3333, 0.6667, 0.4105], ["N", 0.3333, 0.1667, 0.4105], ["N", 0.5, 0.5, 0.4105], ["N", 0.6667, 0.8333, 0.4105], ["N", 0.5, 0.0, 0.4105], ["N", 0.6667, 0.3333, 0.4105], ["N", 0.8333, 0.6667, 0.4105], ["N", 0.8333, 0.1667, 0.4105], ["Ga", 0.0, 0.5, 0.3696], ["Ga", 0.1667, 0.8333, 0.3696], ["Ga", 0.0, 0.0, 0.3696], ["Ga", 0.1667, 0.3333, 0.3696], ["Ga", 0.3333, 0.6667, 0.3696], ["Ga", 0.3333, 0.1667, 0.3696], ["Ga", 0.5, 0.5, 0.3696], ["Ga", 0.6667, 0.8333, 0.3696], ["Ga", 0.5, 0.0, 0.3696], ["Ga", 0.6667, 0.3333, 0.3696], ["Ga", 0.8333, 0.6667, 0.3696], ["Ga", 0.8333, 0.1667, 0.3696], ["N", 0.1667, 0.6667, 0.3562], ["N", 0.3333, 1.0, 0.3562], ["N", 0.1667, 0.1667, 0.3562], ["N", 0.3333, 0.5, 0.3562], ["N", 0.5, 0.8333, 0.3562], ["N", 0.5, 0.3333, 0.3562], ["N", 0.6667, 0.6667, 0.3562], ["N", 0.8333, 1.0, 0.3562], ["N", 0.6667, 0.1667, 0.3562], ["N", 0.8333, 0.5, 0.3562], ["N", 0.0, 0.8333, 0.3562], ["N", 1.0, 0.3333, 0.3562], ["H", 0.3333, 1.0, 0.3349], ["H", 0.1667, 0.1667, 0.3349], ["H", 0.3333, 0.5, 0.3349], ["H", 0.5, 0.8333, 0.3349], ["H", 0.6667, 0.6667, 0.3349], ["H", 0.6667, 0.1667, 0.3349], ["H", 0.8333, 0.5, 0.3349], ["H", 0.0, 0.8333, 0.3349], ["H", 1.0, 0.3333, 0.3349], ["Ga", 0.0049, 0.5017, 0.9985], ["Ga", 0.1702, 0.8359, 0.0011], ["Ga", 0.0016, 0.0018, 0.0004], ["Ga", 0.1711, 0.3341, 0.997], ["Ga", 0.3337, 0.6708, 0.9999], ["Ga", 0.3369, 0.1678, 0.0025], ["Ga", 0.5073, 0.5058, 0.9988], ["Ga", 0.67, 0.8364, 0.001], ["Ga", 0.5033, 0.0004, 0.0005], ["Ga", 0.6707, 0.3311, 0.0001], ["Ga", 0.8404, 0.6684, 0.0023], ["Ga", 0.8378, 0.1667, 0.9995], ["N", 0.1661, 0.6678, 0.014], ["N", 0.3375, 0.0004, 0.0144], ["N", 0.1689, 0.1679, 0.0133], ["N", 0.3387, 0.5034, 0.0117], ["N", 0.5027, 0.8347, 0.0138], ["N", 0.506, 0.3388, 0.0128], ["N", 0.6713, 0.6689, 0.0133], ["N", 0.8358, 0.0021, 0.0142], ["N", 0.6705, 0.1651, 0.0137], ["N", 0.8369, 0.4983, 0.0132], ["N", 0.0046, 0.837, 0.0138], ["N", 0.0042, 0.3343, 0.012], ["Ga", 0.1663, 0.6664, 0.0544], ["Ga", 0.334, 0.9996, 0.0548], ["Ga", 0.1664, 0.1672, 0.0541], ["Ga", 0.3338, 0.5002, 0.0533], ["Ga", 0.5001, 0.8335, 0.0544], ["Ga", 0.5015, 0.3349, 0.0541], ["Ga", 0.6667, 0.6668, 0.0544], ["Ga", 0.8336, 0.0007, 0.0545], ["Ga", 0.6674, 0.1661, 0.0543], ["Ga", 0.8344, 0.4991, 0.0542], ["Ga", 0.0012, 0.8345, 0.0546], ["Ga", 0.0008, 0.3336, 0.0534], ["N", 0.0, 0.5, 0.0677], ["N", 0.1667, 0.8333, 0.0677], ["N", 0.0, 0.0, 0.0677], ["N", 0.1667, 0.3333, 0.0677], ["N", 0.3333, 0.6667, 0.0677], ["N", 0.3333, 0.1667, 0.0677], ["N", 0.5, 0.5, 0.0677], ["N", 0.6667, 0.8333, 0.0677], ["N", 0.5, 0.0, 0.0677], ["N", 0.6667, 0.3333, 0.0677], ["N", 0.8333, 0.6667, 0.0677], ["N", 0.8333, 0.1667, 0.0677], ["Ga", 0.0, 0.5, 0.1087], ["Ga", 0.1667, 0.8333, 0.1087], ["Ga", 0.0, 0.0, 0.1087], ["Ga", 0.1667, 0.3333, 0.1087], ["Ga", 0.3333, 0.6667, 0.1087], ["Ga", 0.3333, 0.1667, 0.1087], ["Ga", 0.5, 0.5, 0.1087], ["Ga", 0.6667, 0.8333, 0.1087], ["Ga", 0.5, 0.0, 0.1087], ["Ga", 0.6667, 0.3333, 0.1087], ["Ga", 0.8333, 0.6667, 0.1087], ["Ga", 0.8333, 0.1667, 0.1087], ["N", 0.1667, 0.6667, 0.122], ["N", 0.3333, 1.0, 0.122], ["N", 0.1667, 0.1667, 0.122], ["N", 0.3333, 0.5, 0.122], ["N", 0.5, 0.8333, 0.122], ["N", 0.5, 0.3333, 0.122], ["N", 0.6667, 0.6667, 0.122], ["N", 0.8333, 1.0, 0.122], ["N", 0.6667, 0.1667, 0.122], ["N", 0.8333, 0.5, 0.122], ["N", 0.0, 0.8333, 0.122], ["N", 1.0, 0.3333, 0.122], ["Ga", 0.1667, 0.6667, 0.163], ["Ga", 0.3333, 1.0, 0.163], ["Ga", 0.1667, 0.1667, 0.163], ["Ga", 0.3333, 0.5, 0.163], ["Ga", 0.5, 0.8333, 0.163], ["Ga", 0.5, 0.3333, 0.163], ["Ga", 0.6667, 0.6667, 0.163], ["Ga", 0.8333, 1.0, 0.163], ["Ga", 0.6667, 0.1667, 0.163], ["Ga", 0.8333, 0.5, 0.163], ["Ga", 0.0, 0.8333, 0.163], ["Ga", 1.0, 0.3333, 0.163], ["N", 0.0, 0.5, 0.1764], ["N", 0.1667, 0.8333, 0.1764], ["N", 0.0, 0.0, 0.1764], ["N", 0.1667, 0.3333, 0.1764], ["N", 0.3333, 0.6667, 0.1764], ["N", 0.3333, 0.1667, 0.1764], ["N", 0.5, 0.5, 0.1764], ["N", 0.6667, 0.8333, 0.1764], ["N", 0.5, 0.0, 0.1764], ["N", 0.6667, 0.3333, 0.1764], ["N", 0.8333, 0.6667, 0.1764], ["N", 0.8333, 0.1667, 0.1764], ["Ga", 0.0, 0.5, 0.2173], ["Ga", 0.1667, 0.8333, 0.2173], ["Ga", 0.0, 0.0, 0.2173], ["Ga", 0.1667, 0.3333, 0.2173], ["Ga", 0.3333, 0.6667, 0.2173], ["Ga", 0.3333, 0.1667, 0.2173], ["Ga", 0.5, 0.5, 0.2173], ["Ga", 0.6667, 0.8333, 0.2173], ["Ga", 0.5, 0.0, 0.2173], ["Ga", 0.6667, 0.3333, 0.2173], ["Ga", 0.8333, 0.6667, 0.2173], ["Ga", 0.8333, 0.1667, 0.2173], ["N", 0.1667, 0.6667, 0.2307], ["N", 0.3333, 1.0, 0.2307], ["N", 0.1667, 0.1667, 0.2307], ["N", 0.3333, 0.5, 0.2307], ["N", 0.5, 0.8333, 0.2307], ["N", 0.5, 0.3333, 0.2307], ["N", 0.6667, 0.6667, 0.2307], ["N", 0.8333, 1.0, 0.2307], ["N", 0.6667, 0.1667, 0.2307], ["N", 0.8333, 0.5, 0.2307], ["N", 0.0, 0.8333, 0.2307], ["N", 1.0, 0.3333, 0.2307], ["H", 0.3333, 1.0, 0.252], ["H", 0.1667, 0.1667, 0.252], ["H", 0.3333, 0.5, 0.252], ["H", 0.5, 0.8333, 0.252], ["H", 0.6667, 0.6667, 0.252], ["H", 0.6667, 0.1667, 0.252], ["H", 0.8333, 0.5, 0.252], ["H", 0.0, 0.8333, 0.252], ["H", 1.0, 0.3333, 0.252], ["O", 0.428, 0.9747, 0.8543], ["O", 0.8281, 0.1478, 0.9595], ["O", 0.3157, 0.3455, 0.6727], ["Ta", 0.7981, 0.6272, 0.7042], ["Ca", 0.7043, 0.707, 0.7675], ["Ta", 0.8904, 0.4871, 0.888], ["O", 0.7967, 0.6376, 0.8027], ["O", 0.2255, 0.5687, 0.6885], ["Ta", 0.1884, 0.6246, 0.7739], ["O", 0.5295, 0.154, 0.6754], ["O", 0.7473, 0.9299, 0.768], ["O", 0.82, 0.7725, 0.6769], ["Ca", 0.8847, 0.509, 0.6499], ["Ca", 0.6225, 0.4644, 0.8319], ["O", 0.2286, 0.3153, 0.8978], ["O", 0.6264, 0.9536, 0.8223], ["O", 0.6715, 0.3083, 0.627], ["Ta", 0.7304, 0.05, 0.7909], ["O", 0.9055, 0.2024, 0.7983], ["O", 0.3504, 0.1564, 0.9644], ["O", 0.0663, 0.1789, 0.8496], ["O", 0.334, 0.7737, 0.7998], ["O", 0.0016, 0.0058, 0.6233], ["O", 0.072, 0.1043, 0.6725], ["Ta", 0.077, 0.9128, 0.7494], ["O", 0.3411, 0.0389, 0.8047], ["O", 0.3261, 0.7093, 0.9634], ["Ca", 0.0589, 0.345, 0.9247], ["Ca", 0.8494, 0.9908, 0.6584], ["Ca", 0.419, 0.565, 0.7181], ["O", 0.5221, 0.5032, 0.6258], ["O", 0.3433, 0.6557, 0.6259], ["O", 0.3811, 0.2171, 0.7169], ["Ta", 0.8261, 0.9692, 0.9372], ["O", 0.9622, 0.989, 0.9627], ["O", 0.0369, 0.5214, 0.9603], ["Ta", 0.1259, 0.1447, 0.8823], ["Ta", 0.7442, 0.2671, 0.7132], ["Ca", 0.4915, 0.3203, 0.6545], ["O", 0.6511, 0.6127, 0.7238], ["O", 0.682, 0.3007, 0.9624], ["O", 0.502, 0.0145, 0.9606], ["Ta", 0.3927, 0.0442, 0.7048], ["O", 0.2109, 0.3482, 0.7232], ["Ca", 0.0536, 0.2499, 0.7582], ["O", 0.1956, 0.4648, 0.7861], ["O", 0.0431, 0.5709, 0.8064], ["O", 0.0058, 0.9105, 0.7848], ["O", 0.8519, 0.6623, 0.9636], ["O", 0.5415, 0.5202, 0.9578], ["O", 0.3073, 0.1689, 0.6241], ["O", 0.3149, 0.8535, 0.9175], ["O", 0.8165, 0.1454, 0.6257], ["Ta", 0.1589, 0.0253, 0.6439], ["O", 0.5735, 0.078, 0.784], ["O", 0.1849, 0.8575, 0.9616], ["O", 0.1086, 0.7619, 0.7707], ["Ta", 0.6864, 0.1768, 0.9362], ["O", 0.812, 0.2944, 0.6756], ["O", 0.9199, 0.7671, 0.733], ["O", 0.5244, 0.269, 0.8629], ["O", 0.5253, 0.3795, 0.7886], ["O", 0.2383, 0.082, 0.862], ["Ta", 0.716, 0.6184, 0.9376], ["O", 0.5314, 0.6603, 0.6736], ["Ca", 0.1538, 0.0637, 0.8175], ["Ta", 0.4099, 0.1033, 0.8773], ["Ta", 0.67, 0.1429, 0.6482], ["Ca", 0.2127, 0.4611, 0.6483], ["O", 0.002, 0.4253, 0.8726], ["O", 0.7577, 0.7859, 0.9182], ["O", 0.6814, 0.8138, 0.6269], ["O", 0.6638, 0.0072, 0.6725], ["Ta", 0.3817, 0.4255, 0.7904], ["Ta", 0.1693, 0.6623, 0.7108], ["O", 0.8159, 0.3114, 0.9123], ["O", 0.2355, 0.2356, 0.783], ["O", 0.7697, 0.4424, 0.7208], ["O", 0.6699, 0.8406, 0.9626], ["Ca", 0.4893, 0.8019, 0.931], ["O", 0.4141, 0.4731, 0.8273], ["O", 0.1574, 0.8716, 0.6269], ["O", 0.0052, 0.6482, 0.6932], ["O", 0.0642, 0.5378, 0.7417], ["O", 0.0837, 0.0679, 0.7315], ["O", 0.2517, 0.0392, 0.6789], ["O", 0.8565, 0.2334, 0.7347], ["O", 0.8182, 0.6499, 0.6254], ["Ta", 0.9891, 0.7139, 0.8052], ["O", 0.2299, 0.5718, 0.9165], ["O", 0.0644, 0.8294, 0.8341], ["O", 0.3128, 0.7102, 0.7419], ["O", 0.1845, 0.3288, 0.9596], ["O", 0.0319, 0.4724, 0.6254], ["Ca", 0.4572, 0.8099, 0.6581], ["O", 0.2763, 0.0915, 0.912], ["Ta", 0.4411, 0.952, 0.8138], ["Ta", 0.1671, 0.6683, 0.9359], ["Ca", 0.054, 0.3777, 0.829], ["O", 0.5165, 0.127, 0.9134], ["O", 0.5155, 0.0043, 0.6259], ["Ca", 0.4412, 0.1793, 0.766], ["O", 0.5621, 0.1293, 0.728], ["O", 0.6889, 0.5098, 0.6721], ["O", 0.2685, 0.9715, 0.7383], ["O", 0.6867, 0.0082, 0.9194], ["O", 0.0202, 0.6447, 0.9093], ["O", 0.4664, 0.5783, 0.7656], ["O", 0.8198, 0.5229, 0.8571], ["Ca", 0.35, 0.3216, 0.9367], ["Ta", 0.2189, 0.2157, 0.7013], ["O", 0.3272, 0.8522, 0.6951], ["Ta", 0.6627, 0.657, 0.6492], ["Ta", 0.3363, 0.0076, 0.9408], ["O", 0.721, 0.4998, 0.9124], ["O", 0.9691, 0.0727, 0.9078]]}, "structure_after_r2scan": {"lattice_angstrom": [[9.567, 5.524, 0.0], [-9.567, 5.524, 0.0], [0.0, 0.0, 47.804]], "sites_fractional": [["Ga", 0.0052, 0.4986, 0.5899], ["Ga", 0.1629, 0.8331, 0.5883], ["Ga", 0.9945, 0.9963, 0.5848], ["Ga", 0.1657, 0.3306, 0.5786], ["Ga", 0.332, 0.6678, 0.5885], ["Ga", 0.333, 0.166, 0.5841], ["Ga", 0.5014, 0.4977, 0.5871], ["Ga", 0.6643, 0.8283, 0.5883], ["Ga", 0.5017, 0.0007, 0.5881], ["Ga", 0.67, 0.3313, 0.5891], ["Ga", 0.8295, 0.6633, 0.5887], ["Ga", 0.832, 0.1635, 0.5875], ["N", 0.1658, 0.6687, 0.5744], ["N", 0.3329, 0.9974, 0.5741], ["N", 0.164, 0.1629, 0.5715], ["N", 0.3341, 0.499, 0.5736], ["N", 0.5009, 0.8337, 0.5744], ["N", 0.503, 0.3317, 0.5739], ["N", 0.6647, 0.6646, 0.5733], ["N", 0.8283, 0.9964, 0.5736], ["N", 0.6675, 0.166, 0.5737], ["N", 0.8359, 0.498, 0.5752], ["N", 0.9965, 0.8299, 0.5736], ["N", 0.9976, 0.3294, 0.5732], ["Ga", 0.1662, 0.667, 0.5336], ["Ga", 0.3334, 0.9982, 0.533], ["Ga", 0.1662, 0.1647, 0.5309], ["Ga", 0.336, 0.5026, 0.5321], ["Ga", 0.5007, 0.8339, 0.5335], ["Ga", 0.502, 0.334, 0.5329], ["Ga", 0.6674, 0.6673, 0.533], ["Ga", 0.8315, 0.9992, 0.5328], ["Ga", 0.6663, 0.1668, 0.5332], ["Ga", 0.8337, 0.4998, 0.534], ["Ga", 0.9992, 0.8315, 0.5329], ["Ga", 0.9971, 0.3332, 0.5321], ["N", 0.0, 0.5, 0.5192], ["N", 0.1667, 0.8333, 0.5192], ["N", 0.0, 0.0, 0.5192], ["N", 0.1667, 0.3333, 0.5192], ["N", 0.3333, 0.6667, 0.5192], ["N", 0.3333, 0.1667, 0.5192], ["N", 0.5, 0.5, 0.5192], ["N", 0.6667, 0.8333, 0.5192], ["N", 0.5, 0.0, 0.5192], ["N", 0.6667, 0.3333, 0.5192], ["N", 0.8333, 0.6667, 0.5192], ["N", 0.8333, 0.1667, 0.5192], ["Ga", 0.0, 0.5, 0.4783], ["Ga", 0.1667, 0.8333, 0.4783], ["Ga", 0.0, 0.0, 0.4783], ["Ga", 0.1667, 0.3333, 0.4783], ["Ga", 0.3333, 0.6667, 0.4783], ["Ga", 0.3333, 0.1667, 0.4783], ["Ga", 0.5, 0.5, 0.4783], ["Ga", 0.6667, 0.8333, 0.4783], ["Ga", 0.5, 0.0, 0.4783], ["Ga", 0.6667, 0.3333, 0.4783], ["Ga", 0.8333, 0.6667, 0.4783], ["Ga", 0.8333, 0.1667, 0.4783], ["N", 0.1667, 0.6667, 0.4649], ["N", 0.3333, 1.0, 0.4649], ["N", 0.1667, 0.1667, 0.4649], ["N", 0.3333, 0.5, 0.4649], ["N", 0.5, 0.8333, 0.4649], ["N", 0.5, 0.3333, 0.4649], ["N", 0.6667, 0.6667, 0.4649], ["N", 0.8333, 1.0, 0.4649], ["N", 0.6667, 0.1667, 0.4649], ["N", 0.8333, 0.5, 0.4649], ["N", 0.0, 0.8333, 0.4649], ["N", 1.0, 0.3333, 0.4649], ["Ga", 0.1667, 0.6667, 0.4239], ["Ga", 0.3333, 1.0, 0.4239], ["Ga", 0.1667, 0.1667, 0.4239], ["Ga", 0.3333, 0.5, 0.4239], ["Ga", 0.5, 0.8333, 0.4239], ["Ga", 0.5, 0.3333, 0.4239], ["Ga", 0.6667, 0.6667, 0.4239], ["Ga", 0.8333, 1.0, 0.4239], ["Ga", 0.6667, 0.1667, 0.4239], ["Ga", 0.8333, 0.5, 0.4239], ["Ga", 0.0, 0.8333, 0.4239], ["Ga", 1.0, 0.3333, 0.4239], ["N", 0.0, 0.5, 0.4105], ["N", 0.1667, 0.8333, 0.4105], ["N", 0.0, 0.0, 0.4105], ["N", 0.1667, 0.3333, 0.4105], ["N", 0.3333, 0.6667, 0.4105], ["N", 0.3333, 0.1667, 0.4105], ["N", 0.5, 0.5, 0.4105], ["N", 0.6667, 0.8333, 0.4105], ["N", 0.5, 0.0, 0.4105], ["N", 0.6667, 0.3333, 0.4105], ["N", 0.8333, 0.6667, 0.4105], ["N", 0.8333, 0.1667, 0.4105], ["Ga", 0.0, 0.5, 0.3696], ["Ga", 0.1667, 0.8333, 0.3696], ["Ga", 0.0, 0.0, 0.3696], ["Ga", 0.1667, 0.3333, 0.3696], ["Ga", 0.3333, 0.6667, 0.3696], ["Ga", 0.3333, 0.1667, 0.3696], ["Ga", 0.5, 0.5, 0.3696], ["Ga", 0.6667, 0.8333, 0.3696], ["Ga", 0.5, 0.0, 0.3696], ["Ga", 0.6667, 0.3333, 0.3696], ["Ga", 0.8333, 0.6667, 0.3696], ["Ga", 0.8333, 0.1667, 0.3696], ["N", 0.1667, 0.6667, 0.3562], ["N", 0.3333, 1.0, 0.3562], ["N", 0.1667, 0.1667, 0.3562], ["N", 0.3333, 0.5, 0.3562], ["N", 0.5, 0.8333, 0.3562], ["N", 0.5, 0.3333, 0.3562], ["N", 0.6667, 0.6667, 0.3562], ["N", 0.8333, 1.0, 0.3562], ["N", 0.6667, 0.1667, 0.3562], ["N", 0.8333, 0.5, 0.3562], ["N", 0.0, 0.8333, 0.3562], ["N", 1.0, 0.3333, 0.3562], ["H", 0.3333, 1.0, 0.3349], ["H", 0.1667, 0.1667, 0.3349], ["H", 0.3333, 0.5, 0.3349], ["H", 0.5, 0.8333, 0.3349], ["H", 0.6667, 0.6667, 0.3349], ["H", 0.6667, 0.1667, 0.3349], ["H", 0.8333, 0.5, 0.3349], ["H", 0.0, 0.8333, 0.3349], ["H", 1.0, 0.3333, 0.3349], ["Ga", 0.0026, 0.5027, 0.9986], ["Ga", 0.1678, 0.8371, 0.0008], ["Ga", 0.9983, 0.0025, 0.9998], ["Ga", 0.1681, 0.3349, 0.9973], ["Ga", 0.331, 0.6717, 0.9996], ["Ga", 0.334, 0.1682, 0.0022], ["Ga", 0.5041, 0.5065, 0.999], ["Ga", 0.6673, 0.8363, 0.0005], ["Ga", 0.5001, 0.0015, 0.9999], ["Ga", 0.6681, 0.3319, 0.0001], ["Ga", 0.8374, 0.669, 0.0022], ["Ga", 0.8347, 0.1673, 0.9992], ["N", 0.164, 0.6692, 0.0139], ["N", 0.3354, 0.0014, 0.0142], ["N", 0.166, 0.1679, 0.0132], ["N", 0.336, 0.5044, 0.0119], ["N", 0.5006, 0.836, 0.0133], ["N", 0.5033, 0.3388, 0.0127], ["N", 0.6689, 0.6695, 0.0135], ["N", 0.8329, 0.0025, 0.0139], ["N", 0.6678, 0.1654, 0.0135], ["N", 0.8348, 0.4994, 0.0131], ["N", 0.0023, 0.8381, 0.0136], ["N", 0.0011, 0.3349, 0.0121], ["Ga", 0.166, 0.6667, 0.0543], ["Ga", 0.3338, 0.9997, 0.0547], ["Ga", 0.1659, 0.1671, 0.054], ["Ga", 0.3335, 0.5004, 0.0533], ["Ga", 0.4999, 0.8338, 0.0541], ["Ga", 0.501, 0.3348, 0.0541], ["Ga", 0.6664, 0.6669, 0.0543], ["Ga", 0.8332, 0.0006, 0.0543], ["Ga", 0.667, 0.166, 0.0542], ["Ga", 0.8341, 0.4994, 0.0541], ["Ga", 0.0009, 0.8347, 0.0544], ["Ga", 0.0003, 0.3335, 0.0533], ["N", 0.0, 0.5, 0.0677], ["N", 0.1667, 0.8333, 0.0677], ["N", 0.0, 0.0, 0.0677], ["N", 0.1667, 0.3333, 0.0677], ["N", 0.3333, 0.6667, 0.0677], ["N", 0.3333, 0.1667, 0.0677], ["N", 0.5, 0.5, 0.0677], ["N", 0.6667, 0.8333, 0.0677], ["N", 0.5, 0.0, 0.0677], ["N", 0.6667, 0.3333, 0.0677], ["N", 0.8333, 0.6667, 0.0677], ["N", 0.8333, 0.1667, 0.0677], ["Ga", 0.0, 0.5, 0.1087], ["Ga", 0.1667, 0.8333, 0.1087], ["Ga", 0.0, 0.0, 0.1087], ["Ga", 0.1667, 0.3333, 0.1087], ["Ga", 0.3333, 0.6667, 0.1087], ["Ga", 0.3333, 0.1667, 0.1087], ["Ga", 0.5, 0.5, 0.1087], ["Ga", 0.6667, 0.8333, 0.1087], ["Ga", 0.5, 0.0, 0.1087], ["Ga", 0.6667, 0.3333, 0.1087], ["Ga", 0.8333, 0.6667, 0.1087], ["Ga", 0.8333, 0.1667, 0.1087], ["N", 0.1667, 0.6667, 0.122], ["N", 0.3333, 1.0, 0.122], ["N", 0.1667, 0.1667, 0.122], ["N", 0.3333, 0.5, 0.122], ["N", 0.5, 0.8333, 0.122], ["N", 0.5, 0.3333, 0.122], ["N", 0.6667, 0.6667, 0.122], ["N", 0.8333, 1.0, 0.122], ["N", 0.6667, 0.1667, 0.122], ["N", 0.8333, 0.5, 0.122], ["N", 0.0, 0.8333, 0.122], ["N", 1.0, 0.3333, 0.122], ["Ga", 0.1667, 0.6667, 0.163], ["Ga", 0.3333, 1.0, 0.163], ["Ga", 0.1667, 0.1667, 0.163], ["Ga", 0.3333, 0.5, 0.163], ["Ga", 0.5, 0.8333, 0.163], ["Ga", 0.5, 0.3333, 0.163], ["Ga", 0.6667, 0.6667, 0.163], ["Ga", 0.8333, 1.0, 0.163], ["Ga", 0.6667, 0.1667, 0.163], ["Ga", 0.8333, 0.5, 0.163], ["Ga", 0.0, 0.8333, 0.163], ["Ga", 1.0, 0.3333, 0.163], ["N", 0.0, 0.5, 0.1764], ["N", 0.1667, 0.8333, 0.1764], ["N", 0.0, 0.0, 0.1764], ["N", 0.1667, 0.3333, 0.1764], ["N", 0.3333, 0.6667, 0.1764], ["N", 0.3333, 0.1667, 0.1764], ["N", 0.5, 0.5, 0.1764], ["N", 0.6667, 0.8333, 0.1764], ["N", 0.5, 0.0, 0.1764], ["N", 0.6667, 0.3333, 0.1764], ["N", 0.8333, 0.6667, 0.1764], ["N", 0.8333, 0.1667, 0.1764], ["Ga", 0.0, 0.5, 0.2173], ["Ga", 0.1667, 0.8333, 0.2173], ["Ga", 0.0, 0.0, 0.2173], ["Ga", 0.1667, 0.3333, 0.2173], ["Ga", 0.3333, 0.6667, 0.2173], ["Ga", 0.3333, 0.1667, 0.2173], ["Ga", 0.5, 0.5, 0.2173], ["Ga", 0.6667, 0.8333, 0.2173], ["Ga", 0.5, 0.0, 0.2173], ["Ga", 0.6667, 0.3333, 0.2173], ["Ga", 0.8333, 0.6667, 0.2173], ["Ga", 0.8333, 0.1667, 0.2173], ["N", 0.1667, 0.6667, 0.2307], ["N", 0.3333, 1.0, 0.2307], ["N", 0.1667, 0.1667, 0.2307], ["N", 0.3333, 0.5, 0.2307], ["N", 0.5, 0.8333, 0.2307], ["N", 0.5, 0.3333, 0.2307], ["N", 0.6667, 0.6667, 0.2307], ["N", 0.8333, 1.0, 0.2307], ["N", 0.6667, 0.1667, 0.2307], ["N", 0.8333, 0.5, 0.2307], ["N", 0.0, 0.8333, 0.2307], ["N", 1.0, 0.3333, 0.2307], ["H", 0.3333, 1.0, 0.252], ["H", 0.1667, 0.1667, 0.252], ["H", 0.3333, 0.5, 0.252], ["H", 0.5, 0.8333, 0.252], ["H", 0.6667, 0.6667, 0.252], ["H", 0.6667, 0.1667, 0.252], ["H", 0.8333, 0.5, 0.252], ["H", 0.0, 0.8333, 0.252], ["H", 1.0, 0.3333, 0.252], ["O", 0.4343, 0.0125, 0.8511], ["O", 0.8222, 0.1508, 0.9592], ["O", 0.2859, 0.323, 0.671], ["Ta", 0.7641, 0.6161, 0.7058], ["Ca", 0.6816, 0.7221, 0.7682], ["Ta", 0.876, 0.4965, 0.8887], ["O", 0.7814, 0.6602, 0.8043], ["O", 0.1951, 0.5783, 0.691], ["Ta", 0.175, 0.6478, 0.7757], ["O", 0.5519, 0.1698, 0.6805], ["O", 0.7313, 0.9461, 0.7628], ["O", 0.7861, 0.7611, 0.6786], ["Ca", 0.8783, 0.5158, 0.652], ["Ca", 0.6117, 0.4953, 0.8345], ["O", 0.2174, 0.3232, 0.8986], ["O", 0.619, 0.9783, 0.8134], ["O", 0.671, 0.311, 0.6279], ["Ta", 0.7248, 0.0846, 0.7817], ["O", 0.898, 0.2128, 0.7962], ["O", 0.3412, 0.1574, 0.964], ["O", 0.0559, 0.1979, 0.8497], ["O", 0.3262, 0.7999, 0.7987], ["O", 0.0045, 0.0187, 0.6229], ["O", 0.0624, 0.0621, 0.6758], ["Ta", 0.0423, 0.9054, 0.7483], ["O", 0.3265, 0.0585, 0.801], ["O", 0.3208, 0.7103, 0.9632], ["Ca", 0.0487, 0.3502, 0.9262], ["Ca", 0.845, 0.9798, 0.6583], ["Ca", 0.3937, 0.5863, 0.7198], ["O", 0.5089, 0.4929, 0.6254], ["O", 0.3348, 0.6603, 0.6254], ["O", 0.3459, 0.1905, 0.7208], ["Ta", 0.8213, 0.9729, 0.9364], ["O", 0.9569, 0.9923, 0.9623], ["O", 0.0301, 0.522, 0.9603], ["Ta", 0.1171, 0.1573, 0.8814], ["Ta", 0.7104, 0.2542, 0.7133], ["Ca", 0.4764, 0.3056, 0.6543], ["O", 0.6142, 0.6002, 0.7245], ["O", 0.6756, 0.3021, 0.9625], ["O", 0.4953, 0.0175, 0.9601], ["Ta", 0.3764, 0.0318, 0.7041], ["O", 0.1959, 0.3497, 0.7213], ["Ca", 0.0494, 0.2712, 0.7585], ["O", 0.1798, 0.4851, 0.7877], ["O", 0.0303, 0.5972, 0.8069], ["O", 0.9853, 0.9195, 0.7848], ["O", 0.8439, 0.6675, 0.9635], ["O", 0.5317, 0.5218, 0.9584], ["O", 0.3003, 0.1708, 0.6219], ["O", 0.3077, 0.8546, 0.9175], ["O", 0.8216, 0.1523, 0.6263], ["Ta", 0.1589, 0.0265, 0.6431], ["O", 0.5689, 0.1253, 0.7833], ["O", 0.1804, 0.8596, 0.9614], ["O", 0.1006, 0.7894, 0.7722], ["Ta", 0.6778, 0.1784, 0.936], ["O", 0.8145, 0.2979, 0.6785], ["O", 0.8752, 0.7618, 0.7355], ["O", 0.5205, 0.3004, 0.8658], ["O", 0.5155, 0.4165, 0.7906], ["O", 0.2397, 0.1109, 0.8603], ["Ta", 0.7061, 0.6276, 0.9384], ["O", 0.4989, 0.6436, 0.672], ["Ca", 0.1417, 0.084, 0.8162], ["Ta", 0.4073, 0.1271, 0.8766], ["Ta", 0.6804, 0.152, 0.6495], ["Ca", 0.2092, 0.478, 0.6515], ["O", 0.9872, 0.4367, 0.8728], ["O", 0.7555, 0.7933, 0.917], ["O", 0.668, 0.8097, 0.6273], ["O", 0.6684, 0.0094, 0.6723], ["Ta", 0.3669, 0.4557, 0.7929], ["Ta", 0.1484, 0.6841, 0.7127], ["O", 0.8015, 0.3142, 0.9117], ["O", 0.2269, 0.2653, 0.7843], ["O", 0.7267, 0.4241, 0.7217], ["O", 0.6644, 0.8331, 0.9618], ["Ca", 0.4807, 0.8012, 0.9301], ["O", 0.4036, 0.5068, 0.8295], ["O", 0.1509, 0.8695, 0.6267], ["O", 0.9713, 0.6478, 0.6957], ["O", 0.0464, 0.5592, 0.7436], ["O", 0.0651, 0.0734, 0.7336], ["O", 0.2961, 0.0726, 0.6723], ["O", 0.8023, 0.2152, 0.7413], ["O", 0.8062, 0.6508, 0.6263], ["Ta", 0.9735, 0.7407, 0.8067], ["O", 0.2195, 0.5752, 0.9161], ["O", 0.0462, 0.8552, 0.8358], ["O", 0.295, 0.7267, 0.7424], ["O", 0.1778, 0.3312, 0.9599], ["O", 0.0245, 0.4793, 0.6267], ["Ca", 0.461, 0.8192, 0.6561], ["O", 0.2691, 0.0952, 0.911], ["Ta", 0.4401, 0.9832, 0.8109], ["Ta", 0.1595, 0.6721, 0.936], ["Ca", 0.0312, 0.3893, 0.829], ["O", 0.5078, 0.131, 0.913], ["O", 0.5208, 0.0171, 0.6268], ["Ca", 0.4416, 0.2216, 0.7672], ["O", 0.5285, 0.1095, 0.7299], ["O", 0.6657, 0.5024, 0.6723], ["O", 0.1894, 0.9042, 0.7237], ["O", 0.6779, 0.0093, 0.9198], ["O", 0.0104, 0.6497, 0.9103], ["O", 0.4446, 0.6019, 0.7667], ["O", 0.8116, 0.5412, 0.8581], ["Ca", 0.342, 0.3252, 0.9365], ["Ta", 0.2029, 0.2085, 0.7022], ["O", 0.3378, 0.8551, 0.6918], ["Ta", 0.6396, 0.6462, 0.6496], ["Ta", 0.3297, 0.011, 0.9398], ["O", 0.7101, 0.5077, 0.9134], ["O", 0.9607, 0.0795, 0.9075]]}, "definitions": "The barrier for holes is the channel's valence edge less the insulator's, and that for electrons is the insulator's conduction edge less the channel's. By our own rule, the glass's valence edge passes over one filled level for every 20 anions, which in oxides usually puts it 0.2 to 0.7 eV under the highest, and with nitrogen can put it further. Its conduction edge passes over up to as many empty levels that are spread over fewer than ten atoms.", "run_times": ["r²SCAN and HSE06 on the channel's crystal (4 atoms): 11 s on 16 vCPUs (Intel Xeon).", "melt, quench and vibrations of the glass with PET-MAD, 6 runs (107 atoms): 1,321 to 2,047 s each on 4 vCPUs (AMD EPYC).", "r²SCAN relaxation of the glass in the DFT code, 6 runs (107 atoms): 217 to 996 s each on 16 vCPUs (AMD EPYC, Intel Xeon).", "levels of the glass in the DFT code, once with HSE06 and twice with dielectric-dependent PBE0, 6 runs (107 atoms): 280 to 1,540 s each on 16 vCPUs (AMD EPYC, Intel Xeon).", "melt and quench of the insulator on the channel with PET-MAD, 10 runs (284 atoms): 825 to 2,512 s each on 16 vCPUs (AMD EPYC, Intel Xeon).", "r²SCAN relaxation of the stack in the DFT code, 10 runs (374 atoms): 382 to 1,075 s each on 16 vCPUs (AMD EPYC, Intel Xeon)."]}